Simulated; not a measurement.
{"formula": "Sr2Ir4InGa3", "space_group": "P-4m2", "property": "Bader charges", "method": {"name": "r²SCAN, with Bader's analysis of the density", "program": "our DFT code", "known_error": "In our tests on over 100 crystals, our DFT code's and VASP's mean charges of an element differed by 0.01 e in the median, and by about 0.3 e at most, in perchlorates, where our DFT code's match a calculation with all the electrons."}, "notes": ["Sites are numbered by element in the order of the structure's list, and are given only where an element's atoms differ by 0.05 e or more.", "A Bader charge is not an oxidation state: in a salt it's usually smaller, and in an alloy it also counts how the atoms share the space.", "Our own script averages the atoms' charges, and gives any maximum of the density on a bond between two like atoms of a non-metal or metalloid to those atoms.", "Electrons between the atoms, as in an electride, count as an atom's unless the density has a maximum there.", "The values leave out spin–orbit coupling."], "values": {"mean_charges_e": {"Sr": 1.42, "Ir": -1.19, "In": 0.58, "Ga": 0.45}, "charges_of_unlike_sites_e": {"Ir1": -0.98, "Ir2": -0.98, "Ir3": -1.41}, "mean_basin_volumes_Å3": {"Sr": 17.5, "Ir": 25.4, "In": 17.9, "Ga": 14.4}}, "structure": {"cell": {"a": 4.345, "c": 10.475}, "sites": [["Sr", "2g", 0, 0.5, 0.2356], ["Ir", "1a", 0, 0, 0], ["Ir", "1b", 0.5, 0.5, 0], ["Ir", "2g", 0, 0.5, 0.6396], ["In", "1c", 0.5, 0.5, 0.5], ["Ga", "1d", 0, 0, 0.5], ["Ga", "2g", 0, 0.5, 0.881]], "relaxed_in": "r²SCAN", "starting_structure": "a calculated one from the Alexandria database"}, "ground_state": {"method": "r²SCAN", "program": "our DFT code", "energy_above_hull_meV_per_atom": 57, "magnetic_order": "none"}, "run_times": {"this_property": ["Our DFT code, r²SCAN single point with Bader charges (10 atoms, 432 k-points): 35 s on 4 vCPUs (AMD EPYC)."]}}